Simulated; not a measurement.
{"formula": "Rb4P2S6", "space_group": "P2_1/c", "property": "electric field gradients and quadrupole couplings", "method": {"name": "r²SCAN+rVV10", "program": "our DFT code", "known_error": "In our tests on 74 crystals, 83 quadrupole couplings of various elements lay typically 10% from the measured ones, and within 25% four times in five, though small ones can be far off."}, "notes": ["The gradients are for atoms at rest. Vzz is the tensor's principal value of largest size. A coupling is the size of eQVzz/h, for the isotope's tabulated quadrupole moment Q (Stone, IAEA, INDC(NDS)-0833, 2021). A site's number counts its element's sites in the structure's order.", "The remaining notes are on the crystal's structure and ground state.", "The gap in r²SCAN+rVV10 is typically 20 to 30% too narrow, by our tests."], "caution": "Some of these results are doubtful; see the notes after them.", "structure": {"cell": {"a": 13.408, "b": 12.209, "c": 8.697, "beta": 92.32}, "sites": [["Rb", "4e", 0.0692, 0.1844, 0.3783], ["Rb", "4e", 0.2116, 0.6301, 0.7663], ["Rb", "4e", 0.3271, 0.569, 0.3428], ["Rb", "4e", 0.3957, 0.229, 0.2117], ["P", "4e", 0.069, 0.5016, 0.4281], ["P", "4e", 0.4302, 0.5363, 0.9406], ["S", "4e", 0.0317, 0.0603, 0.7193], ["S", "4e", 0.1036, 0.6637, 0.4207], ["S", "4e", 0.1749, 0.0897, 0.0438], ["S", "4e", 0.3152, 0.0626, 0.4959], ["S", "4e", 0.4153, 0.6902, 0.0264], ["S", "4e", 0.4537, 0.5394, 0.7114]], "relaxed_in": "r²SCAN+rVV10", "starting_structure": "a calculated one from the Materials Project"}, "values": {"sites": {"Rb1": {"Vzz_1e21_V_per_m2": -3.87, "asymmetry": 0.77, "Vzz_axis": "at 20° to its shortest bond (to S)", "isotope": "87Rb", "quadrupole_coupling_size_MHz": 12.5, "highest_NQR_line_MHz": 6.83}, "Rb2": {"Vzz_1e21_V_per_m2": 3.89, "asymmetry": 0.83, "Vzz_axis": "at 80° to its shortest bond (to S)", "isotope": "87Rb", "quadrupole_coupling_size_MHz": 12.5, "highest_NQR_line_MHz": 6.95}, "Rb3": {"Vzz_1e21_V_per_m2": -4.55, "asymmetry": 0.07, "Vzz_axis": "at 33° to its shortest bond (to S)", "isotope": "87Rb", "quadrupole_coupling_size_MHz": 14.7, "highest_NQR_line_MHz": 7.36}, "Rb4": {"Vzz_1e21_V_per_m2": -5.88, "asymmetry": 0.62, "Vzz_axis": "at 21° to its shortest bond (to S)", "isotope": "87Rb", "quadrupole_coupling_size_MHz": 19.0, "highest_NQR_line_MHz": 10.1}, "P1": {"Vzz_1e21_V_per_m2": -0.91, "asymmetry": 0.73}, "P2": {"Vzz_1e21_V_per_m2": -0.6, "asymmetry": 0.42}, "S1": {"Vzz_1e21_V_per_m2": 18.9, "asymmetry": 0.15, "isotope": "33S", "quadrupole_coupling_size_MHz": 31.7, "highest_NQR_line_MHz": 15.9}, "S2": {"Vzz_1e21_V_per_m2": 18.7, "asymmetry": 0.09, "isotope": "33S", "quadrupole_coupling_size_MHz": 31.4, "highest_NQR_line_MHz": 15.7}, "S3": {"Vzz_1e21_V_per_m2": 19.3, "asymmetry": 0.15, "isotope": "33S", "quadrupole_coupling_size_MHz": 32.4, "highest_NQR_line_MHz": 16.2}, "S4": {"Vzz_1e21_V_per_m2": 19.2, "asymmetry": 0.09, "isotope": "33S", "quadrupole_coupling_size_MHz": 32.3, "highest_NQR_line_MHz": 16.2}, "S5": {"Vzz_1e21_V_per_m2": 19.1, "asymmetry": 0.13, "isotope": "33S", "quadrupole_coupling_size_MHz": 32.1, "highest_NQR_line_MHz": 16.1}, "S6": {"Vzz_1e21_V_per_m2": 19.1, "asymmetry": 0.12, "isotope": "33S", "quadrupole_coupling_size_MHz": 32.1, "highest_NQR_line_MHz": 16.1}}}, "ground_state": {"method": "r²SCAN+rVV10", "program": "our DFT code", "energy_above_hull_meV_per_atom": 0, "magnetic_order": "none"}, "notes_on_the_results": {"notes": ["Where the asymmetry is near 1, Vzz's sign and axis say little.", "The remaining notes are on the crystal's structure and ground state.", "An estimate puts this formula's other structure higher. It rests on a stored DFT result in VASP's r²SCAN, shifted by a fit to the scale of our DFT code's r²SCAN+rVV10. Only the shift depends on a structure that a learned potential relaxed."]}, "run_times": {"this_property": ["Our DFT code, r²SCAN+rVV10 single point with electric field gradients (48 atoms, 36 k-points): 40 s on 16 vCPUs (AMD EPYC)."]}}